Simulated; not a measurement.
{"fragment": "Zr(CH3C(CH2)CH3)Cl3", "formula": "ZrC4H8Cl3", "face": "D0₂₃-ZrAl₃(110)", "about": "Part of a network of reactions for the thermal atomic layer deposition of ZrAl3 on itself. The slab was cut from the crystal at rev-vdW-DF2's lattice (a = 4.007, c = 17.296 Å), and is 8.6 Å thick, with its lowest 57% of atoms held and Al outermost. In rev-vdW-DF2 it had the lowest surface energy of 26 endings of 5 low-index faces that aren't polar, each in its smallest cell, at chemical potentials midway between those of the film's equilibria with its two neighbouring solids. In rev-vdW-DF2's tests of this slab with Cl, CO and an adatom, a finer k-mesh than the energies' moved an energy of adsorption by up to 0.03 eV (1.9%), a wider cell (where the site was the same) by 0.01 eV (0.7%), and more held layers by 0.05 eV (3.6%), where the percentages are of those energies' mean size. The film is taken to be this form of the crystal, though it may grow in another, or be amorphous.", "method": "Plane-wave PAW DFT. rev-vdW-DF2 made the structures and vibrations, from starts that learned potentials proposed, and r²SCAN+rVV10, optB88-vdW and RPBE are single points on those structures. optB88-vdW is close kin to rev-vdW-DF2, so their agreement shows little, and RPBE has no dispersion, so it binds large fragments too weakly. A star marks what is adsorbed. Each fragment is alone in its cell on a clean face, where a film that grows is crowded and rough. Energies are electronic, with no zero-point energy unless they say so. The slab is Al66Zr18, with its lowest 48 atoms held, in a cell of 1.47 nm² by 27.5 Å, with a dipole correction. Its k-mesh is 2×2 shifted for structures and 3×3 shifted for energies, which are extrapolated from a Gaussian smearing of 0.2 eV. Each energy had a search for lower electronic states. rev-vdW-DF2's also tested for a magnet, and the other methods have spin only where it found one. Free molecules and solids were relaxed in rev-vdW-DF2 too, in cells and meshes of their own, and each method has one cutoff for them and the slab. Atoms count as bonded within 1.22 times the sum of their covalent radii plus 0.1 Å, and hollows of different stacking aren't told apart. Wavenumbers are with the slab held still, so by the reduced mass the stretch of a bond to one of its atoms is too low, by up to about half where that atom is much the lighter.", "search": "The learned potential PET-MAD relaxed 112 starts, which were made by docking it at random sites. It then tried 96 changes to the lowest. Another learned potential relaxed 144 more starts. DFT relaxed 5 of the proposed structures.", "known_errors": ["Against 9 binding energies of H, O and small molecules on Ru, Rh and Ir, derived from measurements, the mean absolute error was 0.33 eV (29% of the mean size) in rev-vdW-DF2, 0.49 (43%) in r²SCAN+rVV10, 0.33 (29%) in optB88-vdW and 0.29 (25%) in RPBE. In rev-vdW-DF2, all of them were too strong. RPBE's error is mostly that of NH₃ and two alkanes, which it binds too weakly or not at all. In rev-vdW-DF2, 7 differences between them of over 0.2 eV (0.61 on average) were 25% off, and 100% had the right sign. So rev-vdW-DF2 missed our pass mark (0.2 eV and 25%, with differences under 50% off and 85% right in sign). Trends between faces are barely tested. No measured case had a halogen, a precursor or a large ligand, or was on Mo or a compound.", "In all 26 whole reactions that were checked against tabulated enthalpies (of metal halides, carbonyls and RuO₄), all four methods put the way from the gaseous precursor to the film too far uphill, by a mean 1.6 to 1.9 eV a molecule (47% to 57% of the mean size). Their spread doesn't show this error, and how it's shared among the steps is unknown.", "A random 75 early fragments were searched again, about three times as hard and from another seed. In rev-vdW-DF2 that found a state over 0.1 eV lower (3% of a mean formation energy) in 6 of them, by at most 0.8 eV. The larger ones among them had had about 50 to 65 starts on PET-MAD, where later ones have 112."], "first_starts_that_became_something_else_on_PET-MAD": {"Zr(CH3C(CH2)CH3)Cl2* + Cl*": 2}, "formation_energy_eV": {"reaction": "Zr(solid) + 4 CH4(g) + 3 HCl(g) → Zr(CH3C(CH2)CH3)Cl3* + 5.5 H2(g)", "rev-vdW-DF2": -3.7, "r²SCAN+rVV10": -3.76, "optB88-vdW": -3.98, "RPBE": -1.34, "range": "2.64 eV, 83% of their mean size (0.28 eV without RPBE)", "signs": "agree"}, "in_rev-vdW-DF2": {"bonded": "Zr to 4 Al and 1 Zr; C to 1 Al (×2); Cl to 1 Al (×3)", "bonds_to_the_slab_Å": {"Zr1–Al(s)": [2.88, 3.1, 3.13, 3.21], "Zr1–Zr(s)": [2.99], "C2–Al(s)": [2.11], "C5–Al(s)": [2.09], "Cl14–Al(s)": [2.41], "Cl15–Al(s)": [2.47], "Cl16–Al(s)": [2.41]}, "own_bonds_Å": {"Zr1–C2": 2.56, "Zr1–H4": 2.24, "C2–C5": 1.56, "C5–C6": 1.53, "C5–C10": 1.53, "Zr1–Cl14": 2.53, "Zr1–Cl15": 2.5, "Zr1–Cl16": 2.56}, "bader_charge_e": -2.16, "bader_charges_e": {"Zr1": 1.45, "C2": -0.71, "C5": -0.52, "C6": 0.01, "C10": 0.01, "Cl14": -0.76, "Cl15": -0.75, "Cl16": -0.77}, "work_function_eV": {"clean": 4.21, "with_it": 4.24}, "d_band_centre_of_the_bonded_atoms_when_clean_eV": 1.24, "largest_move_of_a_slab_atom_Å": 0.15, "poses_and_their_eV_above_it_on_the_structures_mesh": [["Zr to 4 Al and 1 Zr; C to 1 Al (×2); Cl to 1 Al (×3)", 0.0], ["Zr to 4 Al and 1 Zr; C to 1 Al; Cl to 1 Al (×3)", 0.18], ["Zr to 5 Al; C to 1 Al; Cl to 1 Al (×3)", 0.42], ["Zr to 5 Al; C to 1 Al (×2); Cl to 1 Al (×3)", 0.52]], "structure_Å": "Zr1 0.00 0.00 1.53; C2 2.50 -0.11 2.07; H3 2.77 -1.09 2.52; H4 1.80 0.32 2.84; C5 3.76 0.81 2.03; C6 4.93 0.09 2.70; H7 4.69 -0.14 3.76; H8 5.16 -0.87 2.21; H9 5.85 0.70 2.69; C10 3.48 2.13 2.76; H11 3.18 1.94 3.81; H12 2.68 2.72 2.28; H13 4.38 2.77 2.79; Cl14 0.11 -2.38 2.39; Cl15 -0.13 2.41 2.17; Cl16 -2.47 -0.04 2.21; Zr(s) -0.07 -0.20 -1.45; Al(s) 2.37 -0.72 0.05; Al(s) 0.44 -2.70 0.02; Al(s) -2.71 0.31 -0.17; Al(s) -0.64 2.45 -0.24; Al(s) 4.43 1.39 0.14"}, "run_times": ["a search for a fragment's poses with the learned potential PET-MAD (100 atoms): 1,188 s on 16 vCPUs (Intel Xeon).", "relaxations with a learned potential, and not DFT (100 atoms): 26 s on one shared H100.", "rev-vdW-DF2 relaxation of a slab, 6 runs (84 to 100 atoms): 34 to 226 s each on 16 vCPUs (AMD EPYC, Intel Xeon).", "rev-vdW-DF2 single point on a slab, with a search for lower electronic states, 3 runs (84 to 100 atoms): 20 to 343 s each on 16 vCPUs (AMD EPYC).", "r²SCAN+rVV10 single point on a slab, with a search for lower electronic states, 2 runs (84 to 100 atoms): 112 to 202 s each on 16 vCPUs (AMD EPYC, Intel Xeon).", "optB88-vdW single point on a slab, with a search for lower electronic states, 2 runs (84 to 100 atoms): 51 to 71 s each on 16 vCPUs (AMD EPYC, Intel Xeon).", "RPBE single point on a slab, with a search for lower electronic states, 2 runs (84 to 100 atoms): 30 to 111 s each on 16 vCPUs (AMD EPYC, Intel Xeon).", "rev-vdW-DF2 force constants of an adsorbate by finite differences in the DFT code, 3 runs (100 atoms): 416 to 699 s each on 16 vCPUs (AMD EPYC)."]}